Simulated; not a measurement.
{"formula": "CaIn2Te4", "space_group": "Cccm", "property": "band gap", "method": {"name": "HSE06, without phonons or spin–orbit coupling, but for the values that name the coupling", "program": "dft", "known_error": "In our tests on 150 semiconductors to which it gave 1 to 4 eV, HSE06 missed the measured gap by 0.3 eV on average, and was up to about 1 eV too narrow in ionic ones."}, "notes": ["HSE06's band edges were sought on its k-mesh, at points where the ground state's bands lie at or near their edges, and where its own levels pointed to a narrower gap. So a place that symmetry doesn't fix is usually taken from those bands, and is only rough.", "The change that spin–orbit coupling makes to the gap is from HSE06 made self-consistent with it.", "In our tests on 16 gaps under 4 eV, HSE06 with the coupling was 0.2 eV narrower than measured on average, and it can be 1 eV narrower in an ionic crystal.", "Coordinates of k are in the reciprocal axes of the conventional cell."], "caution": "The crystal's structure or ground state is in some doubt; see the notes after the results.", "structure": {"cell": {"a": 7.168, "b": 11.482, "c": 11.538}, "sites": [["Ca", "4a", 0, 0, 0.25], ["In", "8l", 0.0032, 0.2699, 0], ["Te", "8k", 0.25, 0.25, 0.1885], ["Te", "8l", 0.2207, 0.9365, 0]], "relaxed_in": "r²SCAN+rVV10", "starting_structure": "a calculated one from the Alexandria database"}, "values": {"band_gap_eV": 1.48, "gap_type": "indirect", "valence_top_at": "near k = (0, 0, 0.39)", "conduction_bottom_at": "near k = (0.54, 0, 0)", "least_direct_gap_eV": 1.82, "least_direct_gap_at": "near k = (0.54, 0, 0)", "band_gap_with_spin_orbit_eV": 1.34, "least_direct_gap_with_spin_orbit_eV": 1.72}, "ground_state": {"method": "r²SCAN+rVV10", "program": "dft", "energy_above_hull_meV_per_atom": 33, "band_gap_eV": 1.08, "band_gap_with_spin_orbit_eV": 0.99, "magnetic_order": "none"}, "notes_on_the_results": {"notes": ["The remaining notes are on the crystal's structure and ground state.", "Learned potentials relaxed some other structures of this formula and put them higher, and DFT didn't calculate them, so one may still be lower."]}, "run_times": {"this_property": ["HSE06 single point with band energies (14 atoms, 32 k-points, bands at 4 k-points): 37 s on 32 vCPUs (AMD EPYC).", "HSE06 single point with band energies (14 atoms, 12 k-points, bands at 2 k-points): 27 s on 16 vCPUs (AMD EPYC).", "HSE06+SOC single point with band energies (14 atoms, 12 k-points, bands at 2 k-points): 2.3 min on 32 vCPUs (AMD EPYC).", "Together these used 1.7 vCPU-hours."]}}